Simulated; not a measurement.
{"formula": "Cd(O2)Cl2", "space_group": "C2/m", "property": "band gap", "method": {"name": "HSE06, without phonons or spin–orbit coupling", "program": "dft", "known_error": "We have no test on such magnets, and in our tests on 44 magnetic insulators of 3d metals HSE06 missed the measured gap by 0.7 eV on average."}, "notes": ["Whether the gap is direct is judged in the zone of the magnetic cell, which is twice as large as the crystal's primitive cell and folds its bands.", "The remaining notes are on the crystal's structure and ground state.", "r²SCAN+rVV10 can choose the wrong magnetic order, or give one to a crystal that really has none."], "values": {"band_gap_eV": 4.93, "gap_type": "indirect", "least_direct_gap_eV": 4.97, "sizes_of_the_largest_moments_within_atomic_spheres_μB": {"O": 0.56}}, "structure": {"cell": {"a": 6.645, "b": 3.824, "c": 8.503, "beta": 97.4}, "sites": [["Cd", "2a", 0, 0, 0], ["Cl", "4i", 0.3612, 0, 0.1705], ["O", "4i", 0.0801, 0, 0.4737]], "relaxed_in": "r²SCAN+rVV10", "starting_structure": "a calculated one from the Alexandria database"}, "ground_state": {"method": "r²SCAN+rVV10", "program": "dft", "energy_above_hull_meV_per_atom": 6, "band_gap_eV": 3.07, "magnetic_order": "antiferromagnetic"}, "run_times": {"this_property": ["HSE06 single point with band energies (10 atoms, 30 k-points, bands at 5 k-points, spin-polarised): 14 s on 16 vCPUs (AMD EPYC)."]}}